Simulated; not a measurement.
{"formula": "La3GaO6", "space_group": "Cmc2_1", "property": "Bader charges", "method": {"name": "r²SCAN, with Bader's analysis of the density", "program": "our DFT code", "known_error": "In our tests on over 100 crystals, our DFT code's and VASP's mean charges of an element differed by 0.01 e in the median, and by about 0.3 e at most, in perchlorates, where our DFT code's match a calculation with all the electrons."}, "notes": ["A Bader charge is not an oxidation state: in a salt it's usually smaller, and in an alloy it also counts how the atoms share the space.", "Our own script averages the atoms' charges, and gives any maximum of the density on a bond between two like atoms of a non-metal or metalloid to those atoms.", "The remaining notes are on the crystal's structure and ground state.", "The gap in r²SCAN is typically 20 to 30% too narrow, by our tests."], "structure": {"cell": {"a": 9.403, "b": 11.829, "c": 5.684}, "sites": [["La", "4a", 0, 0.1053, 0], ["La", "8b", 0.1937, 0.3929, 0.0375], ["Ga", "4a", 0, 0.3085, 0.5751], ["O", "4a", 0, 0.286, 0.2537], ["O", "4a", 0, 0.4547, 0.6992], ["O", "8b", 0.1516, 0.2402, 0.7364], ["O", "8b", 0.159, 0.0114, 0.2719]], "relaxed_in": "r²SCAN", "starting_structure": "a calculated one from the Materials Project"}, "values": {"mean_charges_e": {"La": 2.14, "Ga": 1.84, "O": -1.38}, "mean_basin_volumes_Å3": {"La": 18.8, "Ga": 9.7, "O": 15.3}}, "ground_state": {"method": "r²SCAN", "program": "our DFT code", "energy_above_hull_meV_per_atom": 0, "magnetic_order": "none"}, "run_times": {"this_property": ["Our DFT code, r²SCAN single point with Bader charges (20 atoms, 120 k-points): 66 s on 4 vCPUs (AMD EPYC)."]}}